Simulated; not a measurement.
{"formula": "AlVTe2O8", "space_group": "P2_1/c", "property": "relaxed structure and ground state", "method": {"name": "r²SCAN0", "program": "dft", "in_general": "The crystal is relaxed with density functional theory in a plane-wave PAW code, using r²SCAN0, a hybrid of r²SCAN with a quarter of exact exchange, with spin. DFT starts from a learned potential's guess (PET-MAD or PET-OMat) where that lies near the starting structure, and from the starting structure too where the guess goes far. A few collinear magnetic orders are tried wherever a moment survives, and the relaxation keeps the starting symmetry unless such an order lowers it. All this is at 0 K, for perfectly ordered crystals, without zero-point energy, spin–orbit coupling, a Hubbard U or long-range dispersion forces. Here r²SCAN relaxes each crystal first and searches its magnetic orders. r²SCAN0 then relaxes it again on a coarser k-mesh, and its energy is corrected to the usual mesh by the change that r²SCAN shows between the two. In HSE06, where we tested it, that leaves an error of about 2 meV per atom in an insulator, and up to 20 in a metal. Where both functionals give a crystal no moments and a gap of over 0.15 eV, and r²SCAN shows that the coarser mesh displaces its structure, that is corrected in the same way."}, "structure": {"cell": {"a": 8.002, "b": 4.796, "c": 17.568, "beta": 112.68}, "sites": [["Al", "4e", 0.0105, 0.2491, 0.1751], ["V", "4e", 0.2672, 0.2241, 0.4272], ["Te", "4e", 0.204, 0.6647, 0.0696], ["Te", "4e", 0.3227, 0.7349, 0.7781], ["O", "4e", 0.0351, 0.0789, 0.5811], ["O", "4e", 0.0974, 0.0473, 0.8994], ["O", "4e", 0.099, 0.57, 0.2499], ["O", "4e", 0.2151, 0.5688, 0.861], ["O", "4e", 0.2268, 0.0764, 0.215], ["O", "4e", 0.3229, 0.1091, 0.5318], ["O", "4e", 0.365, 0.6133, 0.1796], ["O", "4e", 0.4375, 0.1336, 0.9182]], "relaxed_in": "r²SCAN0", "starting_structure": "a measured one from the Crystallography Open Database", "before_relaxation": {"space_group": "P2_1/c", "cell": {"a": 7.935, "b": 4.841, "c": 17.697, "beta": 112.86}, "sites": [["Al", "4e", 0.0121, 0.2488, 0.1756], ["V", "4e", 0.2713, 0.2241, 0.4285], ["Te", "4e", 0.2065, 0.6642, 0.0697], ["Te", "4e", 0.3295, 0.7344, 0.7791], ["O", "4e", 0.0339, 0.0806, 0.5798], ["O", "4e", 0.0967, 0.0465, 0.9007], ["O", "4e", 0.0995, 0.5707, 0.2507], ["O", "4e", 0.2224, 0.5689, 0.8616], ["O", "4e", 0.2324, 0.0759, 0.2144], ["O", "4e", 0.3317, 0.1088, 0.534], ["O", "4e", 0.3723, 0.6117, 0.1797], ["O", "4e", 0.4444, 0.1263, 0.9202]]}}, "values": {"volume_Å3_per_atom": 12.96, "density_g_per_cm3": 4.92, "band_gap_eV": 5.18, "least_direct_gap_eV": 5.18, "magnetic_order": "none"}, "measured": ["Measured at 298 K: a = 7.935 Å, b = 4.841 Å, c = 17.697 Å and β = 112.86° (Bae et al., Inorganic Chemistry, 2016; COD 4344686). The relaxed volume is 0.7% smaller. In the measured cell, the relaxed fractional coordinates put every atom within 0.07 Å of its measured place."], "notes_on_the_results": {"notes": ["Relaxed AlVTe₂O₈: space group P2_1/c, 48 atoms in the primitive cell, 12.96 Å³ per atom, 4.92 g/cm³", "Neighbours: Al has 6 O at 1.80 to 2.03 Å [AlO₆ octahedron, uneven bonds, angles 79 to 98°]. V has 4 O at 1.59 to 1.80 Å [VO₄ tetrahedron, uneven bonds, angles 106 to 112°]. Te1 has 3 O (1 at 1.86, 1 at 1.88 and 1 at 1.89 Å) [TeO₃ trigonal pyramid]. Te2 has 4 O at 1.84 to 2.11 Å. O1 and O5 have 1 Te at 1.84 to 1.86 Å and 1 Al at 1.80 to 1.92 Å (Te–O–Al 133 to 136°). O2 has 1 V at 1.67 Å and 1 Al at 1.90 Å (V–O–Al 143°). O3 has 1 Te at 1.91 Å and 2 Al at 1.97 and 2.03 Å. O4 has 1 V at 1.77 Å, 1 Al at 1.88 Å (V–O–Al 123°) and 1 Te at 2.11 Å. O6 has 1 V at 1.80 Å and 1 Te at 1.89 Å (V–O–Te 128°). O7 has 2 Te at 1.88 and 2.02 Å (124° apart). O8 has 1 V at 1.59 Å. The shortest Al–V distance is 3.21 Å and Al–Al 3.61 Å.", "The strongest bonds, judged by their lengths, form layers, and the shortest contact between those is Te–O at 2.86 Å.", "Formation energy: −1.958 eV per atom, from fcc Al (space group Fm-3m), bcc V (space group Im-3m), trigonal Te (space group P3_121) and O₂ molecules.", "Magnetism: no moments.", "r²SCAN had relaxed the crystal to 13.10 Å³ per atom.", "Band gap (r²SCAN0): 5.18 eV, direct, at the zone-boundary point k = (0.5, 0, 0). The valence bands are as high at a point near k = (0.46, 0, −0.65), to within 0.01 eV. On this structure r²SCAN's gap is 3.20 eV, and its least direct gap is 3.21 eV. Here k is in the reciprocal axes of the conventional cell."]}, "run_times": {"this_calculation": ["The learned potential PET-OMat, first guess at the structure, which DFT may not use (48 atoms): 19 s on 4 vCPUs (AMD EPYC).", "r²SCAN single point, 2 runs (48 atoms): 23 s (70 k-points) and 32 s (16 k-points, spin-polarised) on 16 vCPUs.", "r²SCAN single point (48 atoms, 6 k-points): 12 s on 4 vCPUs (AMD EPYC).", "r²SCAN relaxation, 2 runs (48 atoms): 31 s (16 k-points, 10 steps) and 42 s (70 k-points, 2 steps) on 16 vCPUs (AMD EPYC).", "r²SCAN0 relaxation (48 atoms, 6 k-points, 8 steps): 1.9 min on 16 vCPUs (AMD EPYC).", "r²SCAN single point with band energies, 3 runs (48 atoms, 18 k-points): from 13 s (bands at 22 k-points) to 25 s (bands at 56 k-points) on 16 vCPUs (AMD EPYC), summing to 58 s.", "r²SCAN0 single point with band energies (48 atoms, 8 k-points, bands at 4 k-points): 1.9 min on 16 vCPUs (Intel Xeon).", "Together these used 1.9 vCPU-hours."]}}